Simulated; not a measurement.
{"formula": "RhCu8", "space_group": "I4/mmm", "property": "optical response and colour of a metal", "method": {"name": "r²SCAN", "program": "dft", "known_error": "In our tests on 21 metals, its reflectance near 633 nm missed the measured one by 4 percentage points in the median, but by 19 to 28 in copper, TiN and AuAl₂, and in an earlier test by 38 in VN."}, "notes": ["The spectrum is that of independent particles, without local fields or spin–orbit coupling. The free electrons' damping isn't calculated, but taken as 0.1 eV. The transitions between bands are smeared by 0.1 eV, and their lifetimes, which would smooth peaks and dips, are left out.", "A reflectance is a flat surface's at normal incidence, and the colour is that of its mirror reflection in daylight. They and ε are means over polarisations. The film is free-standing and has that mean ε, and the sunlight is AM1.5G. The sphere is far smaller than the wavelength, and a value for a range is a mean over photon energy.", "r²SCAN puts the filled d bands of Cu too high, so any transitions from them begin too low, in a true metal by some tenths of an eV.", "The lowest plasmon is taken as the first energy at which ε₁ rises through zero with an ε₂ under 2, or under 5 if that zero is sharp."], "values": {"unscreened_plasma_energy_of_free_electrons_eV": 5.9, "least_unscreened_plasma_energy_over_polarisations_eV": 5.66, "polarisation_of_plasmon_and_onset": "none, as they are those of the mean ε", "lowest_plasmon_eV": null, "interband_onset_eV": null, "reflectance_percent": {"450 nm": 59, "550 nm": 63, "633 nm": 67, "650 nm": 68}, "permittivity_at_633_nm": {"ε1": -11, "ε2": 17}, "interband_ε2": {"0.5 eV": 50, "0.75 eV": 28, "1 eV": 41, "1.25 eV": 37, "1.5 eV": 27, "2 eV": 16, "3 eV": 9.8, "5 eV": 6.0}, "plasmonic_quality_−ε1/ε2_at_633_nm": 0.66, "colour_CIELAB": {"L*": 84, "a*": 0, "b*": 4, "C*": 4}, "sunlight_absorbed_by_an_opaque_piece_percent": 31, "daylight_through_a_10_nm_film_percent": 26, "width_of_hyperbolic_range_eV": 0.0, "absorption_of_a_small_sphere_in_water_um2_per_um3": {"400 to 700 nm": 19, "700 to 1350 nm": 3.8}, "mean_interband_ε2_from_800_to_2500_nm": 35}, "structure": {"cell": {"a": 7.619, "c": 3.643}, "sites": [["Rh", "2a", 0, 0, 0], ["Cu", "8h", 0.3306, 0.3306, 0], ["Cu", "8i", 0.336, 0, 0]], "relaxed_in": "r²SCAN", "starting_structure": "a calculated one from the Alexandria database"}, "ground_state": {"method": "r²SCAN", "program": "dft", "energy_above_hull_meV_per_atom": 7, "magnetic_order": "none"}, "notes_on_the_results": {"notes": ["The free electrons' plasma energy is 5.90 eV (6.0 across c and 5.7 along c). The mean ε₁ first rises through zero at 4.86 eV, but with an ε₂ of 5.3 that is too damped to count as a plasmon. The mean ε has no plasmon up to 23 eV.", "Up to 8 eV, the mean ε₂ of the transitions between bands has local peaks of 41 at 1.1 eV and 6.7 at 5.2 eV. It is already over 1 at 0.3 eV, the lowest energy that is looked at, so no onset is given.", "Between 0.5 and 5 eV, a small sphere of it in water absorbs with its most prominent peak at 4.48 eV, where its cross-section for each volume is 80 μm² per μm³ and ε is −1.4 + 5.2i. The sphere's plasmon needs ε₁ near −3.5 and a small ε₂.", "From 5.05 eV to 5.18 eV, ε₁ is negative for one polarisation and positive for another. But to count as hyperbolic it has to be larger in size than ε₂ in both, and no such range is 0.05 eV wide. Within that stretch it comes nearest at 5.12 eV, where ε is −0.49 + 6.7i across c and 0.53 + 6.6i along c."]}, "run_times": {"this_property": ["r²SCAN single point with independent-particle optics (9 atoms, 648 k-points, 126 bands, k·p interpolation between the k-points): 99 s on 4 vCPUs (AMD EPYC)."]}}